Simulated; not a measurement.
{"formula": "CaRh2Ga3", "space_group": "Cmcm", "property": "core-level shift in X-ray photoemission", "of": {"line": "Rh 3d", "reference": "rhodium, in space group 225"}, "method": {"name": "r²SCAN without spin–orbit coupling, with a core electron lifted to the Fermi level on one atom in a supercell of 48 atoms, and the valence electrons relaxed (ΔSCF). Our own script subtracts the reference crystal's result", "program": "VASP 6.6.1", "known_error": "In our tests on 43 lines of metals it missed the measured shifts by 0.3 eV on average, and Pd's and Pt's in intermetallics were about 0.6 too high."}, "notes": ["A positive shift is a higher binding energy than the reference's. The initial-state part is from the level's depth in the ground state, and the screening part is positive where the hole is screened less well than in the reference. Satellites, vibrations and surfaces are left out.", "The level's depth is from the crystal's own cell, and the screening part from two runs of the supercell with the same settings, with the hole and without. There the hole's atom is a species of its own, and the others may have softer PAW files.", "The reference was calculated at its measured structure."], "structure": {"cell": {"a": 9.726, "b": 7.792, "c": 5.639}, "sites": [["Ca", "4c", 0, 0.1528, 0.25], ["Rh", "8e", 0.2904, 0, 0], ["Ga", "4c", 0, 0.5431, 0.25], ["Ga", "8g", 0.1825, 0.78, 0.25]], "relaxed_in": "r²SCAN", "starting_structure": "a calculated one from the Open Quantum Materials Database"}, "values": {"binding_energy_from_the_fermi_level_eV": 306.98, "binding_energy_shift_eV": -0.22, "initial_state_part_eV": -0.58, "screening_part_eV": 0.36, "counted_from": "the Fermi level", "reference_counted_from": "the Fermi level"}, "ground_state": {"method": "r²SCAN", "program": "our DFT code", "energy_above_hull_meV_per_atom": 0, "magnetic_order": "none"}, "run_times": {"this_property": ["VASP, r²SCAN ground state with its core levels, 2 runs: 19 s (1 atom, 25×25×25 k-mesh) and 9.5 min (12 atoms, 420 k-points) on 16 vCPUs.", "VASP, r²SCAN ΔSCF core-level binding energy from a ground state and a core-hole run, 2 runs: 7.0 min (27 atoms, 4×4×4 k-mesh) and 17 min (48 atoms, 36 k-points) on 16 vCPUs (AMD EPYC).", "Together these used 9.1 vCPU-hours.", "Its runs, timed or not, include those on its reference."]}}